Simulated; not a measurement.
{"formula": "KPaV2O8", "space_group": "P-3m1", "property": "refractive index and optical absorption", "method": {"name": "r²SCAN by independent particles, moved to HSE06's gap, without excitons, local fields, phonons or spin–orbit coupling", "program": "dft", "known_error": "In our tests on 54 crystals with direct gaps over 1.2 eV, it missed the refractive index measured below the gap by 3% on average, while Abbe numbers were about a quarter too high, and absorption near the edge was often only half the measured."}, "notes": ["If p, d or f levels of Pa form a band edge, spin–orbit coupling mixes them, which can brighten a weak or forbidden transition, though not one that parity forbids. r²SCAN misplaces the f levels of Pa, so the transitions from or to them are unreliable.", "The onsets share the error of HSE06's gap. In our three tests on gaps that end in an empty f level, HSE06 without spin–orbit coupling lay 0 to 1.1 eV above the measured optical gap.", "The remaining notes are on the crystal's structure and ground state.", "Few compounds of Pa have been made, so a missing competing phase is likelier than usual.", "Where empty 5f levels set the gap, that in r²SCAN can be far narrower than a hybrid functional's, and we haven't tested it against measurement."], "caution": "Some of these results are doubtful; see the notes after them.", "values": {"refractive_index_at_long_wavelengths": 1.89, "electronic_permittivity": 3.57, "refractive_index_at_589_nm": 1.94, "refractive_index_at_589_nm_by_polarisation": {"across c": 1.92, "along c": 2.0}, "birefringence_at_long_wavelengths": 0.082, "birefringence_at_589_nm": 0.08, "abbe_number": 22, "onset_of_direct_absorption_at_1_per_μm_eV": 4.76, "onset_above_band_gap_eV": 0.07, "onset_of_direct_absorption_at_10_per_μm_eV": 4.82, "direct_absorption_at_589_nm_per_μm": 0, "efficiency_of_an_ideal_solar_cell_0.5_μm_thick_by_direct_absorption_percent": 0.0}, "structure": {"cell": {"a": 5.806, "c": 7.43}, "sites": [["K", "1a", 0, 0, 0], ["Pa", "1b", 0, 0, 0.5], ["V", "2d", "1/3", "2/3", 0.2427], ["O", "2d", "1/3", "2/3", 0.0264], ["O", "6i", 0.1692, 0.8308, 0.321]], "relaxed_in": "r²SCAN", "starting_structure": "a calculated one from the Alexandria database"}, "ground_state": {"method": "r²SCAN", "program": "dft", "energy_above_hull_meV_per_atom": 0, "magnetic_order": "none"}, "notes_on_the_results": {"notes": ["Every transition is moved up by 1.22 eV, which makes the least direct gap 4.76 eV, as in HSE06. The band gap in HSE06 is 4.69 eV, and without phonons nothing is absorbed between the two.", "The transition across r²SCAN's least direct gap, at A, is weak: its Kane energy 2|p|²/m is 0.38 eV, as a mean over polarisations (0.48 across c and 0.18 along c). Several states lie at each end, and the Kane energy is summed over those at one end. The first transition at that point whose mean Kane energy is 1 eV or more lies 0.03 eV higher. But absorption is strong just above that gap, so the transition across the least direct gap doesn't describe the edge.", "The polarisations' onsets lie close together: their spread, from where one reaches 1 per μm to where all do, is 0.02 eV.", "Up to 12 eV, the mean ε₂, smoothed by 0.1 eV, has peaks of 4.7 at 5.5 eV, 4.6 at 6.0 eV, 5.1 at 8.1 eV and 2.6 at 10.2 eV.", "Spin–orbit coupling, which is left out, narrows the least direct gap by 0.06 eV, and may move the onsets by as much."]}, "run_times": {"this_property": ["HSE06 single point with band energies (12 atoms, 36 k-points, bands at 3 k-points): 40 s on 16 vCPUs (Intel Xeon).", "r²SCAN single point with independent-particle optics (12 atoms, 100 k-points, 114 bands, k·p interpolation between the k-points): 44 s on 4 vCPUs (Intel Xeon).", "r²SCAN single point with independent-particle optics (12 atoms, 100 k-points, 1 k-point for the optics, 46 empty bands): 15 s on 4 vCPUs (Intel Xeon).", "Together these used 15 vCPU-minutes."]}}